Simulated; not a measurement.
{"material": "amorphous SiO₂/largely crystalline HfO₂ with an oxide layer of 50% In and 50% Sr", "family": "dipole layers between amorphous silica and largely crystalline hafnia", "design": {"dopant": "Sr", "codopant": "In", "share": 50}, "added_cations_1e14_per_cm2": {"In": 3.63, "Sr": 3.63}, "method": "Learned potentials made this structure. NEP89 quenched the two films, and PET-MAD relaxed them, and then, with every mass set to 25 u, melted the middle of the stack at 5000 K, held it at 3200 K for 4.5 ps, cooled it to 1400 K in 9 ps and then to 100 K, and relaxed it. r²SCAN at 500 eV (PAW, Γ point, dipole correction) then relaxed it for up to 12 steps, towards 0.12 eV/Å. Atoms tagged 0 stayed where the potentials put them, and those tagged 2 moved as one body. The undoped stacks' and crystalline oxides' values were calculated beforehand in the DFT code, with the same PAW files. A threshold shift is the vacuum step of a blank, which is the same stack with a layer of HfO₂, less this stack's.", "check_against_measurements": "This method missed its check: for six elements, differences between mean shifts were 0.32 V off, where 0.25 was allowed and predicting no change gives 0.44. That supports a large change's direction, and not its size. The other quantities are unchecked. No measured shift was compared for In. Measured with Sr alone, in other stacks: the most negative of five caps of unknown dose (Kirsch et al., Applied Physics Letters, 2008), whose shifts were 0.25 to 0.6 V in size (Sivasubramani et al., VLSI Symposium 2007).", "limits": "There is no silicon channel, gate metal or fixed charge, and the layer was put at the interface by hand. The potentials have no explicit long-range electrostatics. PET-MAD's energies favour large dipoles more than r²SCAN's do, so it probably exaggerates differences between layers. The slab's free faces can set its gap. The melt's height is fixed by an assumed volume for each oxide, which the added thickness mostly repeats.", "note": "This is one small glass. Its step scatters from glass to glass by 0.6 to 1.2 V, depending on the layer, so only the mean of many is a prediction. A state's shares are as the DFT code divides it among the atoms, and another division would give other shares.", "zero_of_the_shifts": "The blank only adds HfO₂ to HfO₂, which should shift nothing, yet its vacuum step lies 0.26 ± 0.05 V from that of the stack with no layer, for an unknown cause. So the zero of these shifts is unsure by about that much, and those from the blank were mostly more negative than the measured ones.", "threshold_shift_of_all_cells_V": {"mean": -0.814, "standard_error": 0.07, "cells": 127, "mean_from_the_stack_with_no_layer": -0.549}, "r2SCAN": {"vacuum_step_hafnia_less_silica_eV": -2.0, "slab_gap_eV": 2.609, "highest_filled_state_shares": {"O": 0.94, "Si": 0.04, "Hf": 0.0, "In": 0.0, "Sr": 0.01}, "lowest_empty_state_shares": {"O": 0.57, "Si": 0.05, "Hf": 0.04, "In": 0.32, "Sr": 0.03}, "threshold_shift_V": 0.223, "largest_force_left_eV_per_angstrom": 0.117, "dopants": {"In": {"effective_coordination_number": 4.26, "oxygen_bond_angstrom": 2.101, "share_of_its_oxygens_on_Si": 0.69, "share_of_its_oxygens_on_Hf": 0.38}, "Sr": {"effective_coordination_number": 5.05, "oxygen_bond_angstrom": 2.507, "share_of_its_oxygens_on_Si": 0.81, "share_of_its_oxygens_on_Hf": 0.43}}, "Si_O_Si_bridges": 38, "oxygens_on_one_Si": 20, "O_O_bonds": 0}, "structure_from_the_learned_potentials": {"cell_angstrom": [10.5, 10.5, 30.0], "elements": "O O Si O Si Si Si O O O O Si O O O O O O O Si O Si O Si O Si Si O O Si O Si O O O O O Si O O Si O Si Si O O Si O O O O Si Si O O O Si O Si O O O O O O O O Si O Si Si O O O O O Hf O O Hf Hf Hf O O Hf O O O O O Hf O O Hf Hf Hf Hf O O O O O Hf O Hf O O O Hf O O O O O O O Hf Hf Hf Hf Hf O Hf Hf O O O O O O Hf O O Hf O O O Hf O O Hf O O O O In In Sr In O O O O O In O O O Sr Sr Sr O", "tags": "101011100100100101101010100100100100001110111010000001001110011101100010112121111111211222211212121111211221211222221111112121111111211112211111111111111111111111", "positions_angstrom": [[3.666, 1.41, 10.294], [4.858, 1.587, 7.915], [4.95, 6.802, 9.856], [4.294, 5.002, 6.994], [9.539, 3.14, 12.695], [3.27, 1.908, 11.784], [1.413, 3.261, 16.615], [9.667, 4.363, 6.398], [8.791, 8.791, 8.541], [9.456, 3.811, 11.206], [9.619, 6.216, 8.061], [8.195, 3.984, 7.019], [3.964, 5.762, 10.73], [8.882, 0.385, 5.447], [7.023, 5.058, 6.663], [9.379, 1.494, 12.443], [2.601, 3.229, 6.182], [4.533, 1.675, 12.777], [7.518, 2.178, 10.642], [2.325, 1.642, 6.283], [0.954, 6.77, 15.123], [7.65, 1.052, 6.293], [2.904, 1.253, 19.86], [9.894, 7.629, 8.798], [1.764, 1.754, 16.138], [5.708, 5.776, 7.25], [1.197, 8.036, 6.522], [10.103, 7.496, 12.927], [0.794, 8.129, 8.119], [0.125, 5.529, 6.968], [5.817, 7.671, 10.858], [8.999, 10.402, 8.547], [2.305, 1.253, 7.886], [3.31, 5.369, 13.418], [0.942, 1.291, 5.54], [7.701, 0.554, 7.845], [5.988, 5.991, 8.838], [3.509, 1.893, 8.793], [1.355, 8.749, 11.355], [2.121, 9.188, 13.801], [2.984, 5.147, 11.816], [0.524, 9.231, 5.669], [2.411, 9.62, 12.282], [5.319, 9.926, 15.736], [0.496, 3.301, 13.434], [8.339, 3.732, 8.616], [10.085, 7.542, 14.586], [3.242, 3.494, 8.802], [4.696, 9.592, 7.359], [5.389, 7.23, 6.589], [7.774, 2.646, 6.24], [4.857, 0.524, 6.658], [4.173, 8.086, 7.266], [7.106, 4.804, 10.858], [3.883, 7.493, 8.76], [3.593, 0.827, 5.674], [8.041, 3.702, 10.26], [2.091, 0.807, 12.223], [0.592, 7.366, 11.603], [1.544, 5.079, 7.628], [6.196, 0.616, 5.759], [7.382, 10.315, 11.964], [2.818, 3.497, 11.724], [9.986, 7.258, 10.398], [0.556, 6.672, 5.901], [9.227, 0.309, 10.088], [1.488, 5.984, 11.766], [10.387, 0.167, 6.027], [2.803, 8.039, 6.406], [2.924, 4.26, 7.397], [8.321, 0.929, 11.29], [10.269, 0.291, 7.637], [4.969, 2.787, 21.283], [8.42, 1.119, 21.767], [6.044, 4.55, 22.73], [0.413, 0.896, 20.44], [1.769, 6.296, 23.706], [4.984, 6.295, 21.352], [4.354, 2.937, 17.419], [1.547, 6.307, 19.895], [6.543, 6.204, 18.185], [3.26, 1.238, 17.612], [8.92, 6.498, 15.035], [8.458, 7.964, 21.749], [9.454, 1.047, 23.484], [9.906, 2.779, 19.212], [7.856, 1.106, 18.023], [6.042, 1.049, 22.737], [8.24, 2.797, 23.831], [3.099, 8.047, 23.668], [6.932, 6.302, 22.111], [3.129, 8.195, 19.969], [2.53, 9.898, 18.139], [1.77, 9.793, 23.71], [4.032, 8.009, 21.862], [6.933, 2.798, 22.112], [1.316, 2.754, 20.128], [8.238, 6.291, 23.827], [7.683, 6.244, 20.087], [3.08, 4.637, 19.988], [5.788, 7.761, 19.144], [0.456, 8.135, 20.27], [9.456, 4.548, 23.471], [9.768, 9.824, 18.6], [8.678, 10.063, 16.766], [3.095, 1.045, 23.657], [0.018, 2.789, 22.768], [6.896, 10.11, 15.987], [6.933, 9.799, 22.115], [8.436, 4.465, 21.733], [2.507, 6.388, 21.834], [8.238, 9.793, 23.837], [0.017, 6.295, 22.771], [0.016, 9.793, 22.779], [6.042, 8.049, 22.738], [0.73, 4.542, 24.544], [4.048, 4.549, 21.818], [3.988, 1.08, 21.782], [4.583, 9.211, 18.845], [9.041, 4.536, 19.76], [6.264, 2.487, 18.244], [10.104, 6.23, 18.936], [9.455, 8.047, 23.48], [8.927, 8.097, 19.669], [3.097, 4.549, 23.656], [2.256, 6.194, 18.075], [5.128, 0.699, 18.512], [2.501, 9.858, 21.813], [8.195, 7.699, 17.733], [1.901, 3.122, 18.177], [3.741, 4.799, 18.014], [4.974, 9.809, 21.09], [0.729, 1.048, 24.553], [8.898, 1.008, 19.737], [5.143, 9.224, 14.285], [7.434, 2.736, 20.022], [0.514, 4.61, 20.544], [1.768, 2.794, 23.704], [0.728, 8.042, 24.551], [7.73, 9.755, 20.207], [1.545, 9.8, 19.922], [6.701, 2.951, 16.346], [8.145, 4.786, 17.834], [2.495, 2.788, 21.858], [8.421, 3.611, 13.772], [9.566, 6.076, 16.938], [8.618, 2.994, 15.745], [7.675, 6.739, 11.845], [5.446, 10.162, 12.44], [4.372, 0.761, 15.88], [4.961, 5.982, 16.907], [4.71, 8.879, 16.842], [9.865, 8.98, 15.296], [2.524, 4.267, 15.928], [1.378, 4.942, 14.228], [5.645, 4.515, 18.915], [3.824, 9.373, 11.622], [9.423, 1.116, 15.85], [3.413, 7.512, 15.215], [4.765, 3.054, 14.876], [0.614, 0.568, 14.277], [10.474, 3.984, 16.31]]}, "structure_after_r2SCAN": {"cell_angstrom": [10.5, 10.5, 30.0], "elements": "O O Si O Si Si Si O O O O Si O O O O O O O Si O Si O Si O Si Si O O Si O Si O O O O O Si O O Si O Si Si O O Si O O O O Si Si O O O Si O Si O O O O O O O O Si O Si Si O O O O O Hf O O Hf Hf Hf O O Hf O O O O O Hf O O Hf Hf Hf Hf O O O O O Hf O Hf O O O Hf O O O O O O O Hf Hf Hf Hf Hf O Hf Hf O O O O O O Hf O O Hf O O O Hf O O Hf O O O O In In Sr In O O O O O In O O O Sr Sr Sr O", "tags": "101011100100100101101010100100100100001110111010000001001110011101100010112121111111211222211212121111211221211222221111112121111111211112211111111111111111111111", "positions_angstrom": [[3.708, 1.403, 10.274], [4.858, 1.587, 7.915], [4.971, 6.825, 9.847], [4.294, 5.002, 6.994], [9.534, 3.18, 12.616], [3.303, 1.888, 11.756], [1.41, 3.302, 16.406], [9.667, 4.363, 6.398], [8.791, 8.791, 8.541], [9.457, 3.818, 11.121], [9.619, 6.216, 8.061], [8.195, 3.984, 7.019], [4.012, 5.771, 10.713], [8.882, 0.385, 5.447], [7.023, 5.058, 6.663], [9.332, 1.535, 12.416], [2.601, 3.229, 6.182], [4.558, 1.57, 12.714], [7.481, 2.2, 10.627], [2.325, 1.642, 6.283], [0.814, 6.775, 15.076], [7.65, 1.052, 6.293], [2.872, 1.285, 19.61], [9.894, 7.629, 8.798], [1.766, 1.812, 15.898], [5.708, 5.776, 7.25], [1.197, 8.036, 6.522], [10.127, 7.516, 12.815], [0.794, 8.129, 8.119], [0.125, 5.529, 6.968], [5.827, 7.719, 10.864], [8.999, 10.402, 8.547], [2.305, 1.253, 7.886], [3.29, 5.453, 13.359], [0.942, 1.291, 5.54], [7.701, 0.554, 7.845], [5.988, 5.991, 8.838], [3.509, 1.893, 8.793], [1.287, 8.787, 11.207], [2.073, 9.158, 13.648], [3.005, 5.162, 11.768], [0.524, 9.231, 5.669], [2.363, 9.625, 12.141], [5.296, 9.921, 15.491], [0.509, 3.327, 13.308], [8.339, 3.732, 8.616], [10.017, 7.616, 14.441], [3.242, 3.494, 8.802], [4.696, 9.592, 7.359], [5.389, 7.23, 6.589], [7.774, 2.646, 6.24], [4.857, 0.524, 6.658], [4.173, 8.086, 7.266], [7.098, 4.818, 10.873], [3.883, 7.493, 8.76], [3.593, 0.827, 5.674], [8.017, 3.72, 10.238], [2.078, 0.814, 12.127], [0.605, 7.376, 11.501], [1.544, 5.079, 7.628], [6.196, 0.616, 5.759], [7.382, 10.311, 11.902], [2.895, 3.5, 11.737], [9.951, 7.212, 10.371], [0.556, 6.672, 5.901], [9.235, 0.346, 10.074], [1.504, 5.998, 11.669], [10.387, 0.167, 6.027], [2.803, 8.039, 6.406], [2.924, 4.26, 7.397], [8.296, 0.954, 11.254], [10.269, 0.291, 7.637], [4.956, 2.829, 20.994], [8.394, 1.165, 21.509], [6.023, 4.598, 22.461], [0.392, 0.953, 20.221], [1.748, 6.344, 23.438], [4.968, 6.342, 21.094], [4.325, 2.957, 17.212], [1.559, 6.368, 19.628], [6.539, 6.257, 17.901], [3.242, 1.253, 17.365], [8.781, 6.634, 14.823], [8.433, 8.01, 21.485], [9.434, 1.095, 23.216], [9.887, 2.826, 18.954], [7.803, 1.131, 17.811], [6.022, 1.097, 22.468], [8.22, 2.845, 23.562], [3.078, 8.096, 23.399], [6.911, 6.35, 21.843], [3.096, 8.226, 19.721], [2.499, 9.925, 17.892], [1.749, 9.841, 23.441], [4.012, 8.05, 21.61], [6.912, 2.846, 21.843], [1.293, 2.801, 19.891], [8.218, 6.34, 23.558], [7.678, 6.282, 19.818], [3.067, 4.693, 19.724], [5.763, 7.772, 18.898], [0.44, 8.179, 20.043], [9.435, 4.596, 23.203], [9.772, 9.889, 18.387], [8.632, 10.128, 16.554], [3.074, 1.094, 23.389], [-0.003, 2.838, 22.5], [6.875, 10.144, 15.714], [6.912, 9.848, 21.846], [8.423, 4.513, 21.465], [2.495, 6.428, 21.577], [8.217, 9.842, 23.569], [-0.004, 6.343, 22.502], [-0.004, 9.841, 22.511], [6.021, 8.097, 22.47], [0.709, 4.591, 24.276], [4.031, 4.595, 21.553], [3.964, 1.125, 21.514], [4.567, 9.234, 18.623], [9.047, 4.593, 19.498], [6.216, 2.509, 18.036], [10.118, 6.289, 18.684], [9.434, 8.096, 23.212], [8.925, 8.149, 19.419], [3.076, 4.597, 23.388], [2.282, 6.27, 17.812], [5.1, 0.719, 18.284], [2.481, 9.903, 21.553], [8.194, 7.769, 17.499], [1.876, 3.149, 17.958], [3.744, 4.844, 17.75], [4.955, 9.849, 20.828], [0.708, 1.096, 24.285], [8.889, 1.063, 19.498], [5.105, 9.142, 14.084], [7.422, 2.794, 19.775], [0.5, 4.663, 20.29], [1.748, 2.843, 23.436], [0.707, 8.09, 24.283], [7.704, 9.8, 19.952], [1.504, 9.85, 19.666], [6.655, 2.959, 16.152], [8.169, 4.836, 17.543], [2.491, 2.84, 21.6], [8.441, 3.733, 13.675], [9.599, 6.147, 16.682], [8.595, 3.079, 15.642], [7.686, 6.712, 11.929], [5.438, 9.962, 12.186], [4.348, 0.752, 15.656], [4.969, 6.01, 16.624], [4.712, 8.901, 16.633], [9.844, 9.062, 15.124], [2.532, 4.319, 15.76], [1.337, 4.988, 14.103], [5.639, 4.585, 18.656], [3.734, 9.341, 11.413], [9.402, 1.195, 15.691], [3.364, 7.517, 15.096], [4.778, 3.067, 14.647], [0.579, 0.596, 14.122], [10.49, 4.05, 16.102]]}, "run_times": ["melt and quench of 2 cells with the learned potential PET-MAD, 64 runs (162 atoms): 3,182 to 5,678 s each on 4 vCPUs (AMD EPYC, Intel Xeon).", "r²SCAN relaxation, 128 runs (162 atoms): 132 to 921 s each on 16 vCPUs (AMD EPYC, Intel Xeon).", "HSE06 single point, 4 runs (162 atoms): 503 to 770 s each on 16 vCPUs (AMD EPYC)."]}